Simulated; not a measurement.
{"formula": "La3NbO7", "space_group": "Cmcm", "property": "large polarons", "method": {"name": "r²SCAN, by Fröhlich's model and Feynman's solution of it, from the band masses, the Born charges and the vibrations at Γ", "program": "dft", "known_error": "In our tests on six simple semiconductors and halides, the electrons' coupling lay within 20% of the value that follows from measurements in five (listed by Devreese, arXiv:cond-mat/0004497) and was half of it in CuCl (whose measured phonon we took from memory), and holes, edges of d or f bands and compounds of Pb, Bi or Po weren't tested."}, "notes": ["The remaining notes are on the crystal's structure and ground state.", "A measured crystal that otherwise matches it is reported with a distortion to a lower symmetry, which the calculated one lacks.", "In a wide-gap oxide of Ti, V, Nb, Ta, Mo or W, the gap in r²SCAN is typically 0 to 15% below the measured edge of absorption, by our tests."], "caution": "Some of these results are doubtful; see the notes after them.", "structure": {"cell": {"a": 11.194, "b": 7.56, "c": 7.785}, "sites": [["La", "4a", 0, 0, 0], ["La", "8g", 0.2257, 0.3004, 0.25], ["Nb", "4b", 0, 0.5, 0], ["O", "4c", 0, 0.435, 0.25], ["O", "8g", 0.1301, 0.0254, 0.25], ["O", "16h", 0.1244, 0.3149, 0.534]], "relaxed_in": "r²SCAN", "starting_structure": "a calculated one from the Materials Project"}, "values": {"electron_frohlich_coupling": null, "electron_polaron_binding_meV": null, "electron_polaron_mass_m_e": null, "hole_frohlich_coupling": null, "hole_polaron_binding_meV": null, "hole_polaron_mass_m_e": null, "mean_longitudinal_polar_phonon_meV": null}, "ground_state": {"method": "r²SCAN", "program": "dft", "energy_above_hull_meV_per_atom": 0, "magnetic_order": "none"}, "notes_on_the_results": {"notes": ["A vibration at Γ is imaginary, at 51i cm⁻¹, so the crystal would distort. That vibration's kinetic energy is 76% La and 19% O. The model can't be solved with that vibration. ε∞, which doesn't depend on the vibrations, is 4.68."]}, "run_times": {"this_property": ["r²SCAN DFPT Γ-point phonons, permittivity and Born charges with their ground state (22 atoms, 36 k-points, 192-point k-mesh for the field's response in a reduced basis): 7.5 min on 16 vCPUs (AMD EPYC).", "r²SCAN single point with band energies, 2 runs (22 atoms, 36 k-points, bands at 56 k-points): 8 to 14 s each on 16 vCPUs (AMD EPYC).", "r²SCAN single point with band energies, 4 runs (22 atoms, 36 k-points): from 13 s (bands at 5 k-points) to 15 s (bands at 10 k-points) on 4 vCPUs (AMD EPYC), summing to 56 s.", "Together these used 2.2 vCPU-hours."]}}